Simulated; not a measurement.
{"formula": "C7H6ClNO3S", "space_group": "P2_1/c", "property": "relaxed structure and formation energy", "method": {"name": "r²SCAN+rVV10", "program": "dft", "known_error": "On molecular and organic crystals with hydrogen in our tests, none with a Hubbard U, it put 14 formation energies 0.1 eV per atom below their measured enthalpies, and made volumes 5% too small, on average. Its competing phases and elements may have used any of our builds. Put on one zero, their energies agreed within 0.13 meV per atom in nine of ten, but about one magnetic run in fifty ended in another state."}, "notes": ["The hull is built from a list of measured and predicted phases of these elements, in the same method. Most of those were relaxed by a learned potential and then loosely by DFT, which in a few left the potential's cell as it was.", "The formation energy leaves out zero-point energy, which matters with so much hydrogen.", "The cohesive energy is relative to free atoms, and not to free molecules.", "An organic compound can lie far above the hull and still keep, since its bonds change only over high barriers.", "The groups are judged by their atoms' distances, and leave out bonds to metals.", "A label such as C1 counts that element's sites, in the structure's order.", "The formation energy is relative to graphite, H₂ molecules, O₂ molecules, N₂ molecules, orthorhombic S₈ and Cl₂ molecules.", "Our list of phases has no other structure of this formula, so none was compared."], "caution": "Some of these results are doubtful; see the notes after them.", "values": {"formation_energy_eV_per_atom": -0.137, "energy_above_hull_meV_per_atom": 473, "cohesive_energy_eV_per_atom": 4.65, "band_gap_eV": 1.94, "gap_is_direct": true, "least_direct_gap_eV": 1.94, "density_g_per_cm3": 1.74, "volume_Å3_per_atom": 11.03, "magnetic_order": "none", "covalent_groups_of_non_metals_per_formula_unit": {"C7H6ClNO3S": 1}, "dimensions_of_bonding": 0, "is_polar": false, "nearest_neighbours_Å": {"C–H": 1.08, "O–N": 1.23, "C–C": 1.38, "O–S": 1.49, "C–Cl": 1.77}, "neighbours": {"C1": "2 H at 1.09 Å (113° apart), 1 Cl at 1.77 Å and 1 S at 1.84 Å (Cl–C–S 108°)", "C2, C4, C6 and C7": "1 H at 1.08 Å and 2 C at 1.38 to 1.39 Å (C–C–C 119 to 121°)", "C3": "2 C at 1.39 and 1.40 Å (118° apart) and 1 S at 1.82 Å", "C5": "2 C at 1.39 and 1.40 Å and 1 N at 1.45 Å", "H1, H2, H3, H4, H5 and H6": "1 C at 1.08 to 1.09 Å", "O1": "1 S at 1.49 Å", "O2 and O3": "1 N at 1.23 Å", "N": "2 O at 1.23 Å (123° apart) and 1 C at 1.45 Å", "S": "1 O at 1.49 Å and 2 C at 1.82 and 1.84 Å", "Cl": "1 C at 1.77 Å"}, "lowest_mixture_of_other_formulas": [{"formula": "NH4Cl", "space_group": "P-43m", "share_of_atoms": 0.316, "formation_energy_eV_per_atom": -0.706, "structure_is_from": "the Materials Project"}, {"formula": "C", "share_of_atoms": 0.316}, {"formula": "CO2", "space_group": "Pa-3", "share_of_atoms": 0.158, "formation_energy_eV_per_atom": -1.384, "structure_is_from": "the Materials Project"}, {"formula": "H2O", "space_group": "R-3", "share_of_atoms": 0.158, "formation_energy_eV_per_atom": -1.067, "structure_is_from": "the Materials Project"}, {"formula": "S", "share_of_atoms": 0.053}], "energy_above_that_mixture_meV_per_atom": 473}, "structure": {"cell": {"a": 12.009, "b": 5.458, "c": 14.33, "beta": 116.82}, "sites": [["C", "4e", 0.0503, 0.1176, 0.3738], ["C", "4e", 0.2657, 0.2608, 0.2817], ["C", "4e", 0.2696, 0.1583, 0.3717], ["C", "4e", 0.3273, 0.3514, 0.731], ["C", "4e", 0.3399, 0.5545, 0.9114], ["C", "4e", 0.3959, 0.5646, 0.771], ["C", "4e", 0.4033, 0.6662, 0.8622], ["H", "4e", 0.0156, 0.1165, 0.2891], ["H", "4e", 0.0766, 0.5641, 0.9079], ["H", "4e", 0.2136, 0.0712, 0.7516], ["H", "4e", 0.3206, 0.2282, 0.1595], ["H", "4e", 0.4422, 0.6518, 0.7302], ["H", "4e", 0.4561, 0.6687, 0.3958], ["O", "4e", 0.1427, 0.555, 0.368], ["O", "4e", 0.2894, 0.5706, 0.0478], ["O", "4e", 0.4158, 0.6543, 0.542], ["N", "4e", 0.3488, 0.6655, 0.0063], ["S", "4e", 0.1853, 0.1758, 0.9299], ["Cl", "4e", 0.0679, 0.7401, 0.098]], "relaxed_in": "r²SCAN+rVV10", "before_relaxation": {"source": "a measured one from the Crystallography Open Database", "space_group": "P2_1/c", "cell": {"a": 12.239, "b": 5.501, "c": 14.554, "beta": 116.63}, "sites": [["C", "4e", 0.0512, 0.1136, 0.3723], ["C", "4e", 0.2627, 0.2493, 0.2828], ["C", "4e", 0.2673, 0.1514, 0.3723], ["C", "4e", 0.3242, 0.3615, 0.734], ["C", "4e", 0.3377, 0.5572, 0.9122], ["C", "4e", 0.392, 0.57, 0.7741], ["C", "4e", 0.4003, 0.6681, 0.8647], ["H", "4e", 0.0214, 0.1027, 0.297], ["H", "4e", 0.074, 0.5516, 0.9018], ["H", "4e", 0.2171, 0.1066, 0.7547], ["H", "4e", 0.3198, 0.2065, 0.1724], ["H", "4e", 0.4328, 0.646, 0.7396], ["H", "4e", 0.4482, 0.6908, 0.3937], ["O", "4e", 0.1428, 0.5453, 0.3678], ["O", "4e", 0.2886, 0.5745, 0.0477], ["O", "4e", 0.4138, 0.6561, 0.5425], ["N", "4e", 0.3475, 0.667, 0.0071], ["S", "4e", 0.1829, 0.1841, 0.9284], ["Cl", "4e", 0.0642, 0.7351, 0.0993]]}}, "measured": ["Measured at 180 K: a = 12.239 Å, b = 5.501 Å, c = 14.554 Å and β = 116.63° (Benmebarek et al., Acta Crystallographica E, 2012; COD 2236300). The relaxed volume is 4.3% smaller. In the measured cell, the relaxed fractional coordinates put every atom but H within 0.09 Å of its measured place, and every H within 0.23 Å. A measured place of H is often rough, above all where it was found with X-rays, which hardly see H and put it too near the atom that it is bonded to."], "notes_on_the_results": {"notes": ["DFT reaches this structure both by itself and after a learned potential has taken the relaxation's first steps. No distortion of lower symmetry was looked for, except any that an order of spins or orbitals brings, so the crystal may be unstable against one.", "The strongest bonds, judged by their lengths, form separate C₇H₆O₃NSCl groups, and the shortest contact between those is H–O at 2.22 Å. Between atoms other than H it is O–N at 2.82 Å.", "No moments survive from a start with parallel spins.", "The band gap is direct, at Γ.", "In our tests on crystals of molecules, so narrow a gap in r²SCAN+rVV10 was typically 25 to 40% narrower than HSE06's, which may itself be too narrow."]}, "run_times": {"relaxation_and_ground_state": ["The learned potential PET-MAD, first guess at the structure, which DFT may not use (76 atoms): 47 s on 4 vCPUs (AMD EPYC).", "r²SCAN+rVV10 single point, 2 runs (76 atoms, 12 k-points, spin-polarised): 12 to 21 s each on 16 vCPUs.", "r²SCAN+rVV10 relaxation, 3 runs (76 atoms): from 20 s (12 k-points, 12 steps) to 30 s (12 k-points, 15 steps) on 16 vCPUs, summing to 75 s.", "r²SCAN+rVV10 single point with band energies, 2 runs (76 atoms, 16 k-points): 11 s (bands at 21 k-points) and 41 s (bands at 47 k-points) on 16 vCPUs (AMD EPYC).", "Together these used 46 vCPU-minutes."]}}